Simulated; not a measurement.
{"material": "amorphous SiO₂/largely crystalline HfO₂ with an oxide layer of 50% Ge and 50% Nb", "family": "dipole layers between amorphous silica and largely crystalline hafnia", "design": {"dopant": "Nb", "codopant": "Ge", "share": 50}, "added_cations_1e14_per_cm2": {"Ge": 3.63, "Nb": 3.63}, "method": "Learned potentials made this structure. NEP89 quenched the two films, and PET-MAD relaxed them, and then, with every mass set to 25 u, melted the middle of the stack at 5000 K, held it at 3200 K for 4.5 ps, cooled it to 1400 K in 9 ps and then to 100 K, and relaxed it. r²SCAN at 500 eV (PAW, Γ point, dipole correction) then relaxed it for up to 12 steps, towards 0.12 eV/Å. Atoms tagged 0 stayed where the potentials put them, and those tagged 2 moved as one body. The undoped stacks' and crystalline oxides' values were calculated beforehand in the DFT code, with the same PAW files. A threshold shift is the vacuum step of a blank, which is the same stack with a layer of HfO₂, less this stack's.", "check_against_measurements": "This method missed its check: for six elements, differences between mean shifts were 0.32 V off, where 0.25 was allowed and predicting no change gives 0.44. That supports a large change's direction, and not its size. The other quantities are unchecked. No measured shift was compared for Ge. No measured shift was compared for Nb.", "limits": "There is no silicon channel, gate metal or fixed charge, and the layer was put at the interface by hand. The potentials have no explicit long-range electrostatics. PET-MAD's energies favour large dipoles more than r²SCAN's do, so it probably exaggerates differences between layers. The slab's free faces can set its gap. The melt's height is fixed by an assumed volume for each oxide, which the added thickness mostly repeats.", "note": "This is one small glass. Its step scatters from glass to glass by 0.6 to 1.2 V, depending on the layer, so only the mean of many is a prediction. A state's shares are as the DFT code divides it among the atoms, and another division would give other shares.", "zero_of_the_shifts": "The blank only adds HfO₂ to HfO₂, which should shift nothing, yet its vacuum step lies 0.26 ± 0.05 V from that of the stack with no layer, for an unknown cause. So the zero of these shifts is unsure by about that much, and those from the blank were mostly more negative than the measured ones. This layer's mean shift is negative from the blank and positive from the stack with no layer, so the calculation doesn't show which way it moves a threshold.", "threshold_shift_of_all_cells_V": {"mean": -0.135, "standard_error": 0.064, "cells": 125, "mean_from_the_stack_with_no_layer": 0.124}, "r2SCAN": {"vacuum_step_hafnia_less_silica_eV": -2.368, "slab_gap_eV": 3.897, "highest_filled_state_shares": {"Si": 0.02, "O": 0.97, "Hf": 0.0, "Ge": 0.01, "Nb": 0.01}, "lowest_empty_state_shares": {"Si": 0.0, "O": 0.39, "Hf": 0.6, "Ge": 0.01, "Nb": 0.0}, "threshold_shift_V": 0.286, "largest_force_left_eV_per_angstrom": 0.091, "dopants": {"Ge": {"effective_coordination_number": 3.96, "oxygen_bond_angstrom": 1.755, "share_of_its_oxygens_on_Si": 0.25, "share_of_its_oxygens_on_Hf": 0.44}, "Nb": {"effective_coordination_number": 4.7, "oxygen_bond_angstrom": 1.909, "share_of_its_oxygens_on_Si": 0.39, "share_of_its_oxygens_on_Hf": 0.28}}, "Si_O_Si_bridges": 42, "oxygens_on_one_Si": 12, "O_O_bonds": 0}, "structure_from_the_learned_potentials": {"cell_angstrom": [10.5, 10.5, 30.0], "elements": "Si Si Si O O Si O Si O O O O O Si O Si O Si O O O Si O O Si O O O O O Si Si Si O Si Si O Si O O O O Si O Si O O O O O Si Si O O O Si Si O O O Si O O Si O O O O O O O O Hf O O O Hf O O O O O O O O O O O Hf Hf O O O O Hf O Hf Hf Hf Hf Hf O O O O Hf O Hf O Hf Hf O O O O Hf O O Hf O Hf Hf Hf O O Hf Hf O Hf Hf O O O O Hf O O O O O O O O O O O O Ge Nb O O O Ge Ge Nb O Nb Ge O O O O O O O O O Nb O O", "tags": "10000010011110101010001000001111110011000001101000111111111011110110100012221221221222211111122111212121121212221121112221122111221221211122122111111111111111111111111111", "positions_angstrom": [[5.078, 4.904, 11.376], [4.351, 6.326, 9.048], [2.448, 8.462, 8.199], [2.838, 4.144, 6.359], [7.627, 9.33, 5.501], [5.653, 1.527, 7.948], [5.097, 0.798, 9.276], [7.677, 0.293, 6.195], [6.146, 0.677, 6.629], [9.728, 3.644, 12.798], [7.97, 5.651, 12.522], [4.177, 6.04, 10.637], [2.68, 8.908, 17.712], [7.079, 5.138, 6.301], [6.712, 6.528, 14.847], [1.261, 4.443, 6.608], [1.144, 3.662, 10.537], [0.442, 7.311, 6.549], [4.723, 9.001, 10.68], [1.574, 8.473, 6.815], [0.241, 3.421, 5.807], [9.214, 2.897, 6.124], [6.517, 4.594, 10.661], [8.537, 1.519, 5.464], [8.112, 7.9, 6.131], [5.745, 7.101, 8.889], [7.882, 7.853, 7.752], [10.353, 6.924, 8.0], [0.815, 1.323, 12.012], [8.881, 0.031, 12.275], [0.061, 7.619, 9.528], [8.734, 10.059, 10.741], [8.023, 5.191, 10.947], [0.345, 6.21, 10.302], [7.291, 6.694, 8.741], [4.309, 4.074, 7.037], [5.387, 5.396, 12.903], [6.665, 6.371, 13.241], [3.362, 9.729, 8.547], [4.557, 2.524, 7.349], [8.149, 4.062, 5.739], [8.451, 0.153, 7.613], [8.473, 1.536, 8.481], [9.632, 8.783, 10.212], [4.052, 10.247, 9.895], [7.405, 5.312, 7.893], [1.464, 8.408, 9.466], [3.285, 7.091, 8.113], [7.002, 2.208, 8.551], [9.685, 7.836, 5.697], [6.013, 9.124, 11.67], [8.958, 0.2, 13.886], [9.172, 4.317, 10.166], [1.682, 5.901, 16.305], [9.533, 1.613, 14.409], [0.422, 6.635, 15.574], [0.972, 9.172, 14.268], [9.0, 0.947, 9.901], [1.118, 7.586, 14.458], [4.376, 4.826, 8.472], [2.165, 0.468, 12.263], [8.073, 6.61, 10.122], [1.706, 9.544, 12.855], [0.245, 4.689, 9.691], [0.984, 4.418, 8.228], [2.974, 0.419, 10.875], [5.614, 10.233, 12.755], [9.368, 2.627, 7.721], [10.074, 7.525, 16.627], [7.318, 6.586, 5.566], [1.026, 5.926, 5.971], [5.529, 4.662, 6.111], [0.924, 9.791, 20.392], [3.898, 6.347, 22.713], [6.386, 1.101, 24.472], [3.898, 9.846, 22.715], [6.695, 2.896, 20.412], [6.428, 6.347, 22.515], [1.181, 6.343, 22.536], [5.424, 4.571, 20.719], [6.385, 4.598, 24.47], [3.586, 1.093, 24.533], [8.343, 1.303, 17.315], [8.825, 8.095, 24.536], [1.14, 4.594, 24.492], [6.385, 8.103, 24.465], [9.155, 2.84, 22.721], [8.04, 4.666, 20.896], [6.444, 9.828, 20.406], [3.96, 7.979, 18.922], [5.289, 8.072, 20.874], [0.415, 4.536, 20.794], [3.017, 6.069, 19.39], [6.427, 9.854, 22.511], [2.437, 6.344, 24.116], [3.022, 3.905, 17.541], [1.339, 6.539, 20.408], [9.32, 4.604, 19.376], [10.273, 1.092, 23.016], [6.945, 2.813, 16.99], [7.678, 9.845, 24.1], [2.404, 8.348, 20.27], [1.182, 9.845, 22.535], [5.344, 1.181, 20.874], [3.137, 3.115, 19.888], [2.437, 2.842, 24.116], [5.818, 1.427, 16.234], [10.27, 4.592, 23.018], [5.489, 6.471, 18.888], [7.678, 6.345, 24.103], [2.437, 9.844, 24.116], [9.154, 9.843, 22.719], [8.06, 6.078, 18.72], [2.313, 0.744, 20.059], [6.43, 2.843, 22.513], [1.305, 2.594, 20.444], [0.804, 3.285, 15.809], [7.806, 0.979, 20.034], [7.678, 2.841, 24.102], [3.585, 8.094, 24.532], [5.016, 4.596, 22.996], [4.351, 4.588, 18.784], [6.798, 6.442, 20.397], [1.182, 2.838, 22.534], [3.901, 2.845, 22.717], [9.092, 7.858, 18.287], [3.988, 1.273, 19.058], [1.603, 10.092, 15.435], [5.015, 8.098, 22.994], [5.018, 1.096, 22.996], [5.455, 2.253, 13.821], [1.141, 8.095, 24.493], [8.824, 4.591, 24.534], [10.46, 8.057, 20.92], [10.271, 8.094, 23.018], [7.399, 8.011, 17.225], [10.493, 1.045, 20.987], [9.961, 9.963, 18.86], [1.142, 1.096, 24.493], [8.828, 1.091, 24.534], [8.101, 3.659, 15.605], [9.155, 6.344, 22.724], [3.584, 4.596, 24.531], [7.738, 8.308, 20.023], [7.201, 9.544, 10.643], [9.894, 9.47, 14.323], [3.103, 1.259, 13.353], [3.014, 10.042, 16.43], [5.688, 0.504, 14.558], [10.494, 6.318, 18.964], [10.024, 5.466, 14.902], [4.391, 9.84, 15.332], [2.247, 4.274, 16.068], [0.704, 3.055, 12.082], [6.223, 6.622, 16.722], [4.624, 7.408, 16.839], [3.761, 3.056, 13.386], [9.156, 1.116, 18.806], [10.282, 2.604, 19.015], [4.224, 3.556, 11.608], [1.907, 3.633, 13.188], [4.987, 9.876, 19.003], [6.394, 7.757, 12.453], [3.616, 4.083, 14.964], [7.838, 3.373, 18.773], [7.501, 10.479, 14.582], [5.456, 2.698, 18.74], [9.737, 3.54, 14.729], [3.209, 1.046, 17.293], [5.857, 4.714, 17.132]]}, "structure_after_r2SCAN": {"cell_angstrom": [10.5, 10.5, 30.0], "elements": "Si Si Si O O Si O Si O O O O O Si O Si O Si O O O Si O O Si O O O O O Si Si Si O Si Si O Si O O O O Si O Si O O O O O Si Si O O O Si Si O O O Si O O Si O O O O O O O O Hf O O O Hf O O O O O O O O O O O Hf Hf O O O O Hf O Hf Hf Hf Hf Hf O O O O Hf O Hf O Hf Hf O O O O Hf O O Hf O Hf Hf Hf O O Hf Hf O Hf Hf O O O O Hf O O O O O O O O O O O O Ge Nb O O O Ge Ge Nb O Nb Ge O O O O O O O O O Nb O O", "tags": "10000010011110101010001000001111110011000001101000111111111011110110100012221221221222211111122111212121121212221121112221122111221221211122122111111111111111111111111111", "positions_angstrom": [[5.139, 4.836, 11.336], [4.351, 6.326, 9.048], [2.448, 8.462, 8.199], [2.838, 4.144, 6.359], [7.627, 9.33, 5.501], [5.653, 1.527, 7.948], [5.17, 0.735, 9.258], [7.677, 0.293, 6.195], [6.146, 0.677, 6.629], [10.066, 3.592, 12.957], [8.082, 5.51, 12.472], [4.218, 5.986, 10.644], [3.347, 8.589, 17.883], [7.079, 5.138, 6.301], [6.971, 6.271, 14.815], [1.261, 4.443, 6.608], [1.283, 3.703, 10.576], [0.442, 7.311, 6.549], [4.867, 8.939, 10.665], [1.574, 8.473, 6.815], [0.241, 3.421, 5.807], [9.214, 2.897, 6.124], [6.568, 4.567, 10.593], [8.537, 1.519, 5.464], [8.112, 7.9, 6.131], [5.745, 7.101, 8.889], [7.882, 7.853, 7.752], [10.353, 6.924, 8.0], [1.092, 1.314, 12.042], [9.296, -0.108, 12.281], [0.093, 7.582, 9.518], [8.87, 10.045, 10.76], [8.082, 5.131, 10.885], [0.373, 6.186, 10.307], [7.291, 6.694, 8.741], [4.309, 4.074, 7.037], [5.485, 5.272, 12.884], [6.793, 6.217, 13.21], [3.362, 9.729, 8.547], [4.557, 2.524, 7.349], [8.149, 4.062, 5.739], [8.451, 0.153, 7.613], [8.473, 1.536, 8.481], [9.667, 8.757, 10.143], [4.155, 10.168, 9.879], [7.405, 5.312, 7.893], [1.5, 8.367, 9.483], [3.285, 7.091, 8.113], [7.002, 2.208, 8.551], [9.685, 7.836, 5.697], [6.123, 9.017, 11.71], [9.401, 0.061, 13.89], [9.252, 4.246, 10.169], [2.337, 5.722, 16.337], [9.991, 1.461, 14.444], [1.038, 6.441, 15.669], [1.406, 9.037, 14.404], [9.012, 0.948, 9.912], [1.59, 7.443, 14.522], [4.376, 4.826, 8.472], [2.408, 0.422, 12.333], [8.115, 6.571, 10.099], [2.026, 9.499, 12.971], [0.313, 4.658, 9.716], [0.984, 4.418, 8.228], [3.162, 0.352, 10.925], [5.741, 10.057, 12.863], [9.368, 2.627, 7.721], [10.779, 7.296, 16.812], [7.318, 6.586, 5.566], [1.026, 5.926, 5.971], [5.529, 4.662, 6.111], [1.658, 9.369, 20.556], [4.71, 5.904, 22.906], [7.197, 0.658, 24.665], [4.71, 9.403, 22.908], [7.428, 2.474, 20.584], [7.24, 5.904, 22.708], [1.993, 5.9, 22.73], [6.174, 4.163, 20.889], [7.196, 4.155, 24.663], [4.398, 0.65, 24.726], [8.989, 0.892, 17.478], [9.637, 7.652, 24.729], [1.952, 4.15, 24.686], [7.197, 7.66, 24.658], [9.967, 2.397, 22.914], [8.792, 4.178, 21.126], [7.172, 9.402, 20.592], [4.651, 7.587, 19.037], [6.06, 7.636, 21.074], [1.175, 4.102, 20.981], [3.756, 5.67, 19.6], [7.239, 9.411, 22.704], [3.249, 5.901, 24.309], [3.625, 3.698, 17.672], [2.071, 6.117, 20.578], [10.046, 4.164, 19.601], [11.084, 0.649, 23.209], [7.638, 2.433, 17.157], [8.49, 9.402, 24.293], [3.121, 7.93, 20.405], [1.994, 9.402, 22.728], [6.098, 0.755, 21.062], [3.862, 2.689, 20.007], [3.249, 2.399, 24.309], [6.386, 1.26, 16.275], [11.082, 4.148, 23.211], [6.192, 6.059, 19.023], [8.49, 5.902, 24.296], [3.249, 9.401, 24.31], [9.966, 9.4, 22.912], [8.8, 5.643, 19.018], [3.072, 0.32, 20.29], [7.242, 2.4, 22.706], [2.045, 2.154, 20.623], [1.345, 3.067, 15.991], [8.537, 0.559, 20.2], [8.49, 2.398, 24.295], [4.397, 7.651, 24.725], [5.828, 4.153, 23.19], [5.026, 4.176, 18.921], [7.475, 6.002, 20.552], [1.994, 2.395, 22.727], [4.712, 2.402, 22.91], [9.764, 7.39, 18.464], [4.715, 0.838, 19.238], [2.102, 9.832, 15.637], [5.827, 7.655, 23.187], [5.83, 0.653, 23.189], [5.772, 2.077, 13.822], [1.953, 7.652, 24.686], [9.636, 4.148, 24.727], [11.214, 7.638, 21.117], [11.083, 7.651, 23.211], [8.088, 7.37, 17.308], [11.258, 0.613, 21.19], [10.686, 9.564, 19.037], [1.954, 0.653, 24.686], [9.64, 0.648, 24.728], [8.748, 3.463, 15.87], [9.967, 5.901, 22.917], [4.396, 4.153, 24.724], [8.446, 7.924, 20.126], [7.332, 9.551, 10.787], [10.329, 9.362, 14.44], [3.355, 1.195, 13.421], [3.551, 9.749, 16.589], [6.099, 0.364, 14.598], [11.223, 5.898, 19.134], [10.597, 5.281, 15.054], [4.896, 9.639, 15.464], [2.788, 4.051, 16.222], [1.005, 3.049, 12.138], [6.762, 6.196, 16.734], [5.205, 7.036, 17.013], [4.097, 2.938, 13.406], [9.86, 0.687, 18.946], [10.994, 2.143, 19.211], [4.374, 3.435, 11.577], [2.213, 3.567, 13.284], [5.711, 9.445, 19.184], [6.501, 7.617, 12.454], [4.071, 3.857, 15.046], [8.549, 2.977, 18.957], [7.902, 10.34, 14.501], [6.171, 2.283, 18.897], [10.3, 3.364, 14.86], [3.821, 0.706, 17.525], [6.489, 4.323, 17.253]]}, "run_times": ["melt and quench of 2 cells with the learned potential PET-MAD, 64 runs (170 atoms): 2,487 to 5,472 s each on 4 vCPUs (AMD EPYC, Intel Xeon).", "r²SCAN relaxation, 128 runs (170 atoms): 121 to 1,749 s each on 16 vCPUs (AMD EPYC, Intel Xeon).", "HSE06 single point, 4 runs (170 atoms): 461 to 986 s each on 16 vCPUs (AMD EPYC, Intel Xeon)."]}